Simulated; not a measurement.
{"formula": "Ca4Mn3O10", "space_group": "Pbca", "property": "band gap", "method": {"name": "HSE06, without phonons or spin–orbit coupling", "program": "dft", "known_error": "In our tests on 44 magnetic insulators of 3d metals, HSE06 missed the measured gap, mostly an edge of absorption, by 0.7 eV on average, and was usually too wide."}, "notes": ["Excitations within a partly filled d shell can absorb light far below this gap.", "The remaining notes are on the crystal's structure and ground state.", "r²SCAN+U can choose the wrong magnetic order, or give one to a crystal that really has none."], "values": {"band_gap_eV": 2.59, "gap_type": "direct", "valence_top_at": "Γ", "conduction_bottom_at": "Γ", "least_direct_gap_eV": 2.59, "sizes_of_the_largest_moments_within_atomic_spheres_μB": {"Mn": 2.56}}, "structure": {"cell": {"a": 5.251, "b": 5.259, "c": 26.726}, "sites": [["Ca", "8c", 0.0063, 0.025, 0.2959], ["Ca", "8c", 0.0049, 0.5354, 0.9307], ["Mn", "4a", 0, 0, 0], ["Mn", "8c", 0.0009, -0.0012, 0.1405], ["O", "8c", 0.044, 0.0073, 0.7893], ["O", "8c", 0.0638, 0.0097, 0.0697], ["O", "8c", 0.21, 0.2105, 0.4904], ["O", "8c", 0.2136, 0.212, 0.3683], ["O", "8c", 0.215, 0.2171, 0.6483]], "relaxed_in": "r²SCAN+U (U = 1.7 eV on Mn)", "starting_structure": "a calculated one from the Materials Project"}, "ground_state": {"method": "r²SCAN+U", "program": "dft", "energy_above_hull_meV_per_atom": 7, "band_gap_eV": 1.5, "magnetic_order": "antiferromagnetic"}, "run_times": {"this_property": ["HSE06 single point with band energies (68 atoms, 12 k-points, bands at 3 k-points, spin-polarised): 96 s on 32 vCPUs (AMD EPYC)."]}}